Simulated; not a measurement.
{"formula": "Pd3CuTe", "space_group": "P2_1/m", "property": "plasma frequency and Fermi velocity", "method": {"name": "r²SCAN", "program": "The DFT code and BoltzTraP2 26.3.1", "known_error": "In our tests on 28 metals, its plasma frequencies missed the measured ones by 13% in the median and were mostly too high, most of all in the magnets Fe and FeSn, at 1.7 and 2.6 times the measured."}, "notes": ["BoltzTraP2 interpolated the bands from 380 irreducible k-points. The sums over the Fermi surface are at 300 K, without spin–orbit coupling. The plasma frequency is Drude's, unscreened. All electrons are taken to have one mean free path λ, which isn't calculated. Correlations that make electrons heavier are left out."], "structure": {"cell": {"a": 5.207, "b": 4.389, "c": 7.399, "beta": 110.1}, "sites": [["Pd", "2e", 0.1628, 0.25, 0.4848], ["Pd", "2e", 0.3161, 0.25, 0.9125], ["Pd", "2e", 0.7354, 0.25, 0.7282], ["Cu", "2e", 0.9723, 0.25, 0.0986], ["Te", "2e", 0.606, 0.25, 0.2969]], "relaxed_in": "r²SCAN", "starting_structure": "a calculated one from the Alexandria database"}, "values": {"plasma_frequency_eV": 4.06, "rms_fermi_velocity_1e5_m_per_s": 4.78, "resistivity_times_mean_free_path_1e-16_ohm_m2": 15.0, "lowest_plasma_frequency_eV": 3.11, "highest_plasma_frequency_eV": 5.02, "resistivity_times_mean_free_path_along_best_axis_1e-16_ohm_m2": 10.2, "resistivity_times_mean_free_path_along_worst_axis_1e-16_ohm_m2": 24.1}, "ground_state": {"method": "r²SCAN", "program": "dft", "energy_above_hull_meV_per_atom": 79, "magnetic_order": "none"}, "notes_on_the_results": {"notes": ["The plasma frequency is 5.02 eV along b, 3.83 at 2° from [10−1] and 3.11 at 19° from [101], with a root mean square of 4.06. On their own k-mesh, these sums have 0.44 states per eV and atom at the Fermi level.", "The resistivity times λ is 10.2 × 10⁻¹⁶ Ω m² along b, 16.5 at 3° from [10−1] and 24.1 at 18° from [101], with a harmonic mean of 15.0."]}, "run_times": {"this_property": ["r²SCAN single point with band energies, 3 runs (10 atoms, 270 k-points): from 23 s (bands at 144 k-points) to 30 s (bands at 320 k-points) on 16 vCPUs (Intel Xeon), summing to 76 s.", "BoltzTraP2, band interpolation and Boltzmann transport, 2 runs (10 atoms, 6 bands): 5 s (144 irreducible k-points) and 7 s (380 irreducible k-points) on 4 vCPUs (AMD EPYC).", "Together these used 21 vCPU-minutes."]}}